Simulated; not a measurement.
{"formula": "Fr2NaTiF6", "space_group": "C2/m", "property": "a calculation that gave no result", "of": {"calculation": "magnetocrystalline anisotropy", "settings": {"functional": "r2SCAN", "self-consistent": false}}, "method": {"name": "magnetocrystalline anisotropy, for the crystal as relaxed in r²SCAN+U (U = 1.4 eV on Ti)", "program": "dft"}, "notes": ["The remaining notes are on the crystal's structure and ground state.", "Nearly all the compounds of Fr from which the hull is built are copies of like elements' compounds, so a missing competing phase is likelier than usual.", "In our tests on five chlorides and bromides, the gap in r²SCAN with a U was up to 1.5 eV too narrow. We have tested no fluoride, whose gap may be several eV too narrow.", "r²SCAN+U can choose the wrong magnetic order, or give one to a crystal that really has none.", "A U can give moments to a compound with one d electron that really has none, as it does the metal SrVO₃, and VO₂, whose ions really pair.", "With a U, an order of the d orbitals can distort a crystal far more than it really does."], "caution": "The crystal's structure or ground state is in some doubt; see the notes after the results.", "structure": {"cell": {"a": 11.121, "b": 6.385, "c": 10.922, "beta": 109.49}, "sites": [["Fr", "4i", 0.1274, 0, 0.3817], ["Fr", "4i", 0.281, 0, 0.8464], ["Na", "4i", 0.4031, 0, 0.2065], ["Ti", "2a", 0, 0, 0], ["Ti", "2d", 0, 0.5, 0.5], ["F", "4i", 0.1873, 0, 0.1084], ["F", "4i", 0.3972, 0, 0.6203], ["F", "8j", 0.0376, 0.2259, 0.8935], ["F", "8j", 0.1104, 0.2916, 0.6183]], "relaxed_in": "r²SCAN+U (U = 1.4 eV on Ti)", "starting_structure": "a guess, made by putting other elements into another crystal's structure, with its cell estimated from like compounds, by learned potentials and a fit to DFT's volumes"}, "ground_state": {"method": "r²SCAN+U", "program": "dft", "energy_above_hull_meV_per_atom": 0, "magnetic_order": "ferromagnetic", "kind_of_order_is_decided_in_this_method": false}, "notes_on_the_results": {"notes": ["The anisotropy is not settled, since second variation couldn't be solved, and self-consistent runs alone aren't made for an order of so low a symmetry. The finest k-mesh has 50 points, with a smearing of 0.05 eV.", "The remaining notes are on the crystal's structure and ground state.", "The crystal's structure is within 0.1 Å of space group R-3m.", "The crystal's relaxation began in space group R-3m with 20 atoms in the primitive cell, and didn't keep that symmetry.", "The magnetic order is undecided, since the lowest states are too close to rank with confidence."]}, "run_times": {"this_calculation": ["r²SCAN single point with force-theorem magnetic anisotropy, stopped by an error (20 atoms, 30 k-points, spin-polarised): 57 s on 16 vCPUs (Intel Xeon).", "r²SCAN single point (20 atoms, 30 k-points, spin-polarised): 2.4 min on 4 vCPUs (Intel Xeon).", "r²SCAN single point (20 atoms, 50 k-points, spin-polarised): 45 s on 16 vCPUs (Intel Xeon).", "pymatgen, Ewald sums of magnetic dipoles: 1 s on 4 vCPUs (AMD EPYC).", "Together these used 37 vCPU-minutes."]}}